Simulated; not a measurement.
{"formula": "EuVO4", "space_group": "I4_1/amd", "property": "relaxed structure and ground state", "method": {"name": "PBE0", "program": "dft", "in_general": "The crystal is relaxed with density functional theory in a plane-wave PAW code, using PBE0, a hybrid functional with a quarter of exact exchange, with spin. DFT starts from a learned potential's guess (PET-MAD or PET-OMat) where that lies near the starting structure, and from the starting structure too where the guess goes far. A few collinear magnetic orders are tried wherever a moment survives, and the relaxation keeps the starting symmetry unless such an order lowers it. All this is at 0 K, for perfectly ordered crystals, without zero-point energy, spin–orbit coupling, a Hubbard U or long-range dispersion forces. Here r²SCAN relaxes each crystal first and searches its magnetic orders. PBE0 then relaxes it again on a coarser k-mesh, and its energy is corrected to the usual mesh by the change that r²SCAN shows between the two. In HSE06, where we tested it, that leaves an error of about 2 meV per atom in an insulator, and up to 20 in a metal. Where both functionals give a crystal no moments and a gap of over 0.15 eV, and r²SCAN shows that the coarser mesh displaces its structure, that is corrected in the same way."}, "notes": ["Eu's 4f electrons are in the valence. Functionals often place such levels poorly, and we haven't tested PBE0 on them."], "caution": "Some of these results are doubtful; see the notes after them.", "structure": {"origin_choice": 2, "cell": {"a": 7.243, "c": 6.34}, "sites": [["Eu", "4a", 0, 0.75, 0.125], ["V", "4b", 0, 0.25, 0.375], ["O", "16h", 0, 0.0696, 0.2044]], "relaxed_in": "PBE0", "starting_structure": "a calculated one from the Materials Project", "before_relaxation": {"space_group": "I4_1/amd", "origin_choice": 2, "cell": {"a": 7.295, "c": 6.402}, "sites": [["Eu", "4a", 0, 0.75, 0.125], ["V", "4b", 0, 0.25, 0.375], ["O", "16h", 0, 0.0685, 0.2043]]}}, "values": {"volume_Å3_per_atom": 13.86, "density_g_per_cm3": 5.33, "band_gap_eV": 4.25, "least_direct_gap_eV": 4.25, "magnetic_order": "ferromagnetic", "net_spin_moment_μB_per_formula_unit": 6.0, "largest_atomic_spin_moment_μB": 5.9}, "notes_on_the_results": {"notes": ["Relaxed EuVO₄: space group I4_1/amd, 12 atoms in the primitive cell, 13.86 Å³ per atom, 5.33 g/cm³", "Neighbours: Eu has 8 O (4 at 2.37 and 4 at 2.46 Å) [distorted EuO₈ triangular dodecahedron]. V has 4 O at 1.70 Å [VO₄ tetrahedron, angles 101 to 114°]. O has 1 V at 1.70 Å and 2 Eu at 2.37 and 2.46 Å. The shortest Eu–V distance is 3.17 Å, Eu–Eu 3.95 Å and V–V 3.95 Å.", "Formation energy: −2.882 eV per atom, from distorted bcc Eu (space group Cmme, antiferromagnetic in the lowest state that our search found in PBE0), bcc V (space group Im-3m) and O₂ molecules.", "A moment of about 6 μB marks Eu as trivalent, or nearly so. The real trivalent ion has no moment in its ground state, since its orbital moment, which is left out here, cancels its spin. Functionals also tend to put its one empty majority-spin 4f level too low, which can make a gap far too narrow.", "Magnetism: undecided, since PBE0 can't rank its best parallel and opposed orders. The results here are for the one that is ferromagnetic, with a net moment of 6.00 μB per formula unit (μ₀M = 0.841 T). The moments within atomic spheres, whose radii are about 0.4 of each atom's shortest bond and so grow with it, are Eu 5.90 μB. r²SCAN searched the magnetic orders from 21 collinear starts, and its best with opposed spins was then relaxed in PBE0, as were parallel spins. In PBE0 it lies 0.8 meV per Eu below them, which is too little to rank them. In r²SCAN itself, the best order with opposed spins lies 0.1 meV per Eu above parallel spins.", "This order strains the crystal by up to 0.5% and shifts atoms by up to 0.01 Å, which is averaged out in the structure above.", "r²SCAN had relaxed the crystal to 13.92 Å³ per atom.", "Band gap (PBE0): 4.25 eV, direct, at Γ. Both edges belong to the majority spin. The conduction bands are as low at a point near k = (0, 0, 0.4), to within 0.01 eV. On this structure r²SCAN's gap is 0.50 eV, from a point near k = (0, 0, 0.73) to a point near k = (0, 0, 0.45), and its least direct gap within one spin is 0.53 eV. Here k is in the reciprocal axes of the conventional cell."], "on_the_method": {"caveats": ["A moment of about 6 μB marks Eu as trivalent, or nearly so. The real trivalent ion has no moment in its ground state, since its orbital moment, which is left out here, cancels its spin. Functionals also tend to put its one empty majority-spin 4f level too low, which can make a gap far too narrow."]}}, "run_times": {"this_calculation": ["r²SCAN single point, 12 runs (spin-polarised): from 12 s (12 atoms, 5×5×5 k-mesh, light settings) to 3.0 min (24 atoms, 48 k-points, light settings) on 4 vCPUs, summing to 12 min.", "r²SCAN single point, 3 runs (spin-polarised): from 20 s (12 atoms, 8×8×8 k-mesh) to 96 s (24 atoms, 64 k-points, light settings) on 16 vCPUs, summing to 2.7 min.", "r²SCAN relaxation, 2 runs (12 atoms, spin-polarised): 37 s (6×6×6 k-mesh, 7 steps) and 70 s (5×5×5 k-mesh, 8 steps) on 16 vCPUs (AMD EPYC).", "r²SCAN single point, 5 runs (24 atoms, spin-polarised, light settings): from 7 s to 15 s (both of those: 32 k-points) on 16 vCPUs (Intel Xeon), summing to 60 s.", "r²SCAN single point, 12 runs (12 atoms, spin-polarised): from 13 s (45 k-points) to 56 s (6×6×6 k-mesh) on 4 vCPUs (Intel Xeon), summing to 4.8 min.", "r²SCAN relaxation, 2 runs (spin-polarised): 14 s (12 atoms, 5×5×5 k-mesh, 6 steps) and 15 s (24 atoms, 63 k-points, 5 steps) on 16 vCPUs.", "PBE0 single point, 3 runs (12 atoms, 45 k-points, spin-polarised): 27 to 35 s each on 16 vCPUs, summing to 89 s.", "PBEsol+U single point (12 atoms, 3×3×3 k-mesh, spin-polarised): 13 s on 4 vCPUs (Intel Xeon).", "PBEsol+U search for the lowest filling of the orbitals, 2 runs (12 atoms, 3×3×3 k-mesh, spin-polarised, light settings): 26 to 75 s each on 4 vCPUs (Intel Xeon).", "PBEsol+U single point, 3 runs (12 atoms, 3×3×3 k-mesh, spin-polarised): 10 to 14 s each on 4 vCPUs (Intel Xeon), summing to 37 s.", "PBE0 single point, 2 runs (12 atoms, 45 k-points, spin-polarised): 55 to 69 s each on 16 vCPUs (AMD EPYC).", "PBE0 relaxation, 2 runs (12 atoms, 45 k-points, spin-polarised, 6 steps): 62 to 68 s each on 16 vCPUs (AMD EPYC).", "r²SCAN single point with band energies, 3 runs (12 atoms, 6×6×6 k-mesh, spin-polarised): from 9 s (bands at 13 k-points) to 15 s (bands at 151 k-points) on 16 vCPUs, summing to 33 s.", "PBE0 single point with band energies (12 atoms, 45 k-points, bands at 4 k-points, spin-polarised): 35 s on 16 vCPUs (Intel Xeon).", "Together these used 4.7 vCPU-hours."]}}